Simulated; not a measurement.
{"formula": "Am2O2Cl", "space_group": "P-3m1", "property": "relaxed structure and formation energy", "method": {"name": "r²SCAN", "program": "dft", "known_error": "On compounds of Pa to Cm in our tests, with or without rVV10, it missed over 50 measured formation enthalpies by 0.07 to 0.08 eV per atom and 147 volumes by 2.2% on average."}, "notes": ["DFT took every step of the relaxation. No distortion of lower symmetry was looked for, except any that an order of spins or orbitals brings, so the crystal may be unstable against one.", "The values with spin–orbit coupling rest on a further run, with no atom moved and the spins started along c. All the others leave it out. With Pa to Cm we haven't tested the coupling's effect on the formation energy against measurement, and it can differ much between functionals and between programs.", "The hull is built from a list of measured and predicted phases of these elements, in the same method. Most of those were relaxed by a learned potential and then loosely by DFT, which in a few left the potential's cell as it was.", "In our tests the cohesive energies of Th to Cm missed by up to 1 eV per atom.", "The density takes Am's mass number as 243.", "The states at the Fermi level are averaged over about 0.1 eV.", "Nearly all the compounds of Am from which the hull is built are copies of like elements' compounds, so a missing competing phase is likelier than usual.", "A partly filled 5f shell has several states in r²SCAN, and a calculation can end in one that is up to 0.1 eV per atom above the lowest, with another gap and another ranking of the magnetic orders. In our tests, r²SCAN's volumes for metals with moments on americium ran from 4 to 15% too large. In our tests against measurement, r²SCAN bound trivalent americium too weakly, by about 0.8 eV for each Am atom, and tetravalent by 0.4. So it can make americium divalent where it really isn't.", "The moments on americium are the spins alone, without the orbital moment. In trivalent americium, the usual kind, the orbital moment cancels the spin, so americium may really have no moment.", "Americium has no stable isotope, so this crystal is radioactive.", "DFT can miss strong correlation in the 5f bands of americium, so the real states at the Fermi level may be quite different.", "Without a U, r²SCAN can turn an insulating oxide or halide with moments into a metal.", "r²SCAN can give a metal moments that are too large, or that the real one lacks, and can choose the wrong order."], "caution": "Some of these results are doubtful; see the notes after them.", "structure": {"cell": {"a": 3.961, "c": 7.168}, "sites": [["Am", "2d", "1/3", "2/3", 0.3009], ["O", "2d", "1/3", "2/3", 0.6279], ["Cl", "1a", 0, 0, 0]], "relaxed_in": "r²SCAN", "before_relaxation": {"source": "a guess, made by putting other elements into another crystal's structure, with its cell estimated from like compounds, by learned potentials and a fit to DFT's volumes", "space_group": "P-3m1", "cell": {"a": 3.969, "c": 7.137}, "sites": [["Am", "2d", "1/3", "2/3", 0.3029], ["O", "2d", "1/3", "2/3", 0.6294], ["Cl", "1a", 0, 0, 0]]}}, "values": {"formation_energy_eV_per_atom": -3.031, "energy_above_hull_meV_per_atom": 0, "cohesive_energy_eV_per_atom": 5.34, "band_gap_eV": 0.0, "states_at_fermi_level_per_eV_per_atom": 1.15, "unenhanced_sommerfeld_coefficient_mJ_per_K2_per_mol_of_atoms": 2.71, "density_g_per_cm3": 9.44, "volume_Å3_per_atom": 19.48, "magnetic_order": "ferromagnetic", "kind_of_order_is_decided_in_this_method": false, "net_moment_μB_per_formula_unit": 13.0, "formation_energy_with_spin_orbit_eV_per_atom": -3.059, "band_gap_with_spin_orbit_eV": 0.0, "states_at_fermi_level_with_spin_orbit_per_eV_per_atom": 1.23, "dimensions_of_bonding": 3, "is_polar": false, "nearest_neighbours_Å": {"Am–O": 2.34, "Am–Cl": 3.14}, "neighbours": {"Am": "4 O at 2.34 Å and 3 Cl at 3.14 Å", "O": "4 Am at 2.34 Å", "Cl": "6 Am at 3.14 Å"}, "shortest_distances_of_other_pairs_Å": {"Am–Am": 3.66}, "lowest_mixture_of_other_formulas": [{"formula": "Am2O3", "space_group": "Ia-3", "share_of_atoms": 0.5, "formation_energy_eV_per_atom": -3.215}, {"formula": "Am4OCl6", "space_group": "P6_3mc", "share_of_atoms": 0.367, "formation_energy_eV_per_atom": -2.596, "structure_is_by_analogy": true}, {"formula": "AmO", "space_group": "P6_3mc", "share_of_atoms": 0.133, "formation_energy_eV_per_atom": -2.827, "structure_is_by_analogy": true}], "energy_above_that_mixture_meV_per_atom": -95}, "notes_on_the_results": {"notes": ["Through its 4 O and 3 Cl, Am shares edges with 12 Am, and corners with 3 Am.", "The formation energy is relative to distorted double hcp Am (antiferromagnetic in r²SCAN, unlike the real metal), O₂ molecules and Cl₂ molecules.", "Another structure of this formula, one built by analogy with a form of Eu₂O₂Br, in space group C2/m, lies 54 meV per atom above the crystal.", "The relaxed crystal is itself among the listed phases, one built by analogy with a form of Pu₂O₂Cl.", "The magnetic order is undecided, since the lowest states are too close to rank with confidence."]}, "run_times": {"relaxation_and_ground_state": ["r²SCAN single point, 16 runs (spin-polarised): from 22 s (5 atoms, 243 k-points, light settings) to 2.4 min (5 atoms, 1,536 k-points) on 4 vCPUs (Intel Xeon), summing to 12 min.", "r²SCAN single point, 7 runs (spin-polarised): from 31 s (10 atoms, 768 k-points) to 5.2 min (20 atoms, 384 k-points) on 16 vCPUs (Intel Xeon), summing to 10 min.", "r²SCAN relaxation, 2 runs (spin-polarised): 36 s (5 atoms, 450 k-points, 6 steps) and 3.5 min (20 atoms, 120 k-points, 7 steps) on 16 vCPUs (Intel Xeon).", "r²SCAN single point with band energies, 2 runs (5 atoms, 1,536 k-points, spin-polarised): 27 s (bands at 21 k-points) and 61 s (bands at 292 k-points) on 16 vCPUs (Intel Xeon).", "r²SCAN single point with band energies (5 atoms, 1,536 k-points, bands at 16 k-points, spin-polarised): 1.7 min on 4 vCPUs (Intel Xeon).", "r²SCAN single point with density of states (5 atoms, 243 k-points, 1,944-point k-mesh for the density of states, spin-polarised): 45 s on 4 vCPUs (Intel Xeon).", "r²SCAN+SOC single point with density of states (5 atoms, 243 k-points, 1,944-point k-mesh for the density of states): 59 s on 16 vCPUs (Intel Xeon).", "Together these used 5.3 vCPU-hours."]}}